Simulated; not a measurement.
{"formula": "Ti3Co2", "space_group": "P4/mmm", "property": "magnetocrystalline anisotropy and orbital moments", "method": {"name": "r²SCAN with spin–orbit coupling, in the projected form, by second variation, summed by tetrahedra", "program": "dft", "known_error": "On 20 ferromagnetic metals in our tests, given their measured structures and orders, it had the measured easy direction for 16 and the anisotropy constant within a factor of two for 10, but another order can reverse its sign. r²SCAN has no unique form for spins that can tilt. On 60 random magnets with small cells, in the DFT code but with smearing, older PAW data and coarser k-meshes, the spin–orbit part in its multicollinear form, which we trust less, differed from the projected form's by a median of 21%, and had the other sign for 6. In the projected form, second variation came within 10% of self-consistent runs for 56 of the 58 of those that had both."}, "notes": ["The anisotropy is for 0 K, and includes the dipolar energy. We haven't tested the orbital moments against measurements.", "An element's sites are numbered as they come in the structure.", "The remaining notes are on the crystal's structure and ground state.", "r²SCAN puts the magnetic metals Cr, Fe and Co too low in energy beside many of their compounds, so one that has been made can seem unstable, most of all where that element is among its competing phases.", "r²SCAN can give a metal moments that are too large, or that the real one lacks, and can choose the wrong order."], "caution": "The crystal's structure or ground state is in some doubt; see the notes after the results.", "values": {"anisotropy_constant_MJ_per_m3": -0.021, "anisotropy_energy_meV_per_magnetic_atom": -0.0047, "easy_plane_at_right_angles_to": "c", "direction_is_clear_of_the_k_point_error": true, "field_that_turns_it_out_of_the_plane_T": 0.2, "spin_magnetisation_T": 0.27, "orbital_moments_μB": {"spins along c": {"Ti1": -0.012, "Ti2": -0.003, "Ti3": -0.012, "Ti4": -0.006, "Co1": 0.043, "Co2": 0.041}, "spins along a": {"Ti1": -0.012, "Ti2": -0.002, "Ti3": -0.012, "Ti4": -0.006, "Co1": 0.043, "Co2": 0.042}}}, "structure": {"cell": {"a": 2.985, "c": 15.78}, "sites": [["Ti", "1a", 0, 0, 0], ["Ti", "1d", 0.5, 0.5, 0.5], ["Ti", "2g", 0, 0, 0.1894], ["Ti", "2g", 0, 0, 0.3792], ["Co", "2h", 0.5, 0.5, 0.0947], ["Co", "2h", 0.5, 0.5, 0.2829]], "relaxed_in": "r²SCAN", "starting_structure": "a calculated one from the Alexandria database"}, "ground_state": {"method": "r²SCAN", "program": "dft", "energy_above_hull_meV_per_atom": 16, "magnetic_order": "ferromagnetic", "kind_of_order_is_decided_in_this_method": false}, "notes_on_the_results": {"notes": ["Spin–orbit coupling is added to the collinear state by second variation. In r²SCAN the spin moments within atomic spheres are Ti1 −0.29, Ti2 −0.10, Ti3 −0.31, Ti4 −0.09, Co1 1.41, Co2 1.35 μB. The magnetic atoms are taken to be those of Co1 and Co2.", "The spins lie in the plane at right angles to c. Along c they cost 0.0047 meV per magnetic atom more, so K = −0.0214 MJ/m³, to within about 0.0028 from the k-points and how they are summed.", "In meV per magnetic atom, the energy along a less that along c is made of +0.0001 from spin–orbit coupling in second variation with smearing, −0.0012 from removing the smearing and −0.0036 from the dipolar fields between the atoms (without a sample's shape). Half the change in each element's spin–orbit energy is Ti +0.0003, Co −0.0003. That splits what two elements cause together equally between them, and would add up to the first part if second order were exact. The shares leave out what removing the smearing adds, so they are at best a rough guide to which element causes the anisotropy.", "Orbital moments are means over a site's atoms, projected on orthogonalised (Löwdin) atomic orbitals, in second variation, and positive where parallel to the atom's spin.", "As a magnet it has no easy axis, and so no magnetic hardness.", "The dipolar part is summed over the spin density of the run without spin–orbit coupling. It leaves out each atom's field on itself, taking an atom to be all the points that lie nearest to it. With touching spheres as the atoms, it would be −0.0034 meV per magnetic atom, in place of −0.0036.", "In its projected form, r²SCAN sees the spin density only along the direction that is being tested, so a tilt of the spins away from that direction has no exchange field.", "By the DFT code's own check, second variation's spin–orbit part may be off even in sign, through terms of higher order in the coupling or too coarse a k-mesh.", "The finest k-mesh has 4,056 points. The directions' energies are summed on it by tetrahedra, which have no smearing but converge more slowly with the k-mesh. The density, the spin and orbital moments and the elements' shares have a Gaussian smearing of 0.1 eV. The PAW data and the cutoff, of 561 eV, are the defaults of the DFT code.", "The remaining notes are on the crystal's structure and ground state.", "The magnetic order is undecided, since the lowest states are too close to rank with confidence."]}, "run_times": {"this_property": ["r²SCAN single point (10 atoms, 507 k-points, spin-polarised): 42 s on 4 vCPUs (Intel Xeon).", "NumPy and SciPy, dipolar sum over the spin density: 7 s on 4 vCPUs (Intel Xeon).", "r²SCAN single point with force-theorem magnetic anisotropy, continued from the converged state (10 atoms, 507 k-points, 4,056-point k-mesh for the non-self-consistent bands, spin-polarised): 6.5 min on 4 vCPUs (Intel Xeon).", "Together these used 29 vCPU-minutes."]}}